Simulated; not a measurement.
{"formula": "SrPdGa3", "space_group": "Cmcm", "property": "shifts of the vibrations at Γ with pressure", "method": {"name": "harmonic modes at Γ, from force constants by perturbation theory in r²SCAN, in cells with 2% less and more volume, with the shape and atoms relaxed", "program": "The DFT code, with our own scripts for the modes and their slopes", "known_error": "In our only test on a metal, Sb, the slope was nearly twice the measured one, while in 14 insulators without moments, half of 62 measured slopes, all under 10 cm⁻¹ per GPa, were met within 0.4."}, "notes": ["A Grüneisen parameter is −d ln ν/d ln V, and a slope is that times the frequency over the bulk modulus, both at zero pressure and 0 K.", "In our tests, two codes' Grüneisen parameters differed by up to 0.15 for lines above 170 cm⁻¹, and mostly by up to 0.4 for those from 90 to 150, and none under 90 was compared. For a line near 90 cm⁻¹ that pressure softens fast, they were −5.9 and −4.4.", "In our tests on 20 non-magnetic metals in r²SCAN, 1.5 times the k-points along each axis changed the highest line's Grüneisen parameter by 3% or less in 18, and by 10 and 14% in the other two.", "The k-points can move a metal's low modes far: in our tests a denser mesh raised one by half in one metal, and made a large imaginary one real in another."], "caution": "Some of these results are doubtful; see the notes after them.", "values": {"highest_mode_slope_cm-1_per_GPa": 6.3, "highest_mode_gruneisen_parameter": 2.19, "least_gruneisen_parameter_of_modes_from_50_cm-1": 0.7, "modes": [{"frequency_cm-1": 74, "symmetry": "B1g", "allowed_in": "Raman", "gruneisen_parameter": 0.9, "slope_cm-1_per_GPa": 0.9, "kinetic_energy_and_motion": "Ga 46%, Pd 39%, Sr 15%"}, {"frequency_cm-1": 77, "symmetry": "Ag", "allowed_in": "Raman", "gruneisen_parameter": 2.1, "slope_cm-1_per_GPa": 2.2, "kinetic_energy_and_motion": "Pd 46%, Ga 45%"}, {"frequency_cm-1": 81, "symmetry": "B3g", "allowed_in": "Raman", "gruneisen_parameter": 1.4, "slope_cm-1_per_GPa": 1.5, "kinetic_energy_and_motion": "Pd 57%, Ga 42%"}, {"frequency_cm-1": 95, "symmetry": "B1g", "allowed_in": "Raman", "gruneisen_parameter": 0.8, "slope_cm-1_per_GPa": 1.0, "kinetic_energy_and_motion": "Ga 63%, Sr 22%, Pd 16%"}, {"frequency_cm-1": 96, "symmetry": "B1u", "allowed_in": "infrared", "gruneisen_parameter": 0.7, "slope_cm-1_per_GPa": 0.9, "kinetic_energy_and_motion": "Ga 64%, Pd 24%"}, {"frequency_cm-1": 99, "symmetry": "B3g", "allowed_in": "Raman", "gruneisen_parameter": 1.6, "slope_cm-1_per_GPa": 2.2, "kinetic_energy_and_motion": "Sr 57%, Ga 27%, Pd 15%"}, {"frequency_cm-1": 107, "symmetry": "B1g", "allowed_in": "Raman", "gruneisen_parameter": 1.6, "slope_cm-1_per_GPa": 2.4, "kinetic_energy_and_motion": "Ga 52%, Sr 40%"}, {"frequency_cm-1": 110, "symmetry": "B3u", "allowed_in": "infrared", "gruneisen_parameter": 1.6, "slope_cm-1_per_GPa": 2.4, "kinetic_energy_and_motion": "Sr 59%, Pd 22%, Ga 19%"}, {"frequency_cm-1": 119, "symmetry": "Ag", "allowed_in": "Raman", "gruneisen_parameter": 1.8, "slope_cm-1_per_GPa": 3.0, "kinetic_energy_and_motion": "Sr 84%"}, {"frequency_cm-1": 120, "symmetry": "B2g", "allowed_in": "Raman", "gruneisen_parameter": 1.8, "slope_cm-1_per_GPa": 2.9, "kinetic_energy_and_motion": "Ga 100%"}, {"frequency_cm-1": 125, "symmetry": "B2u", "allowed_in": "infrared", "gruneisen_parameter": 2.0, "slope_cm-1_per_GPa": 3.4, "kinetic_energy_and_motion": "Sr 48%, Pd 38%"}, {"frequency_cm-1": 129, "symmetry": "B2g", "allowed_in": "Raman", "gruneisen_parameter": 1.4, "slope_cm-1_per_GPa": 2.5, "kinetic_energy_and_motion": "Ga 100%"}, {"frequency_cm-1": 135, "symmetry": "B2u", "allowed_in": "infrared", "gruneisen_parameter": 1.9, "slope_cm-1_per_GPa": 3.6, "kinetic_energy_and_motion": "Ga 78%, Sr 18%"}, {"frequency_cm-1": 136, "symmetry": "B1u", "allowed_in": "infrared", "gruneisen_parameter": 1.8, "slope_cm-1_per_GPa": 3.4, "kinetic_energy_and_motion": "Sr 50%, Ga 50%"}, {"frequency_cm-1": 140, "symmetry": "Au", "allowed_in": "neither Raman nor infrared", "gruneisen_parameter": 2.0, "slope_cm-1_per_GPa": 3.8, "kinetic_energy_and_motion": "Ga 100%"}, {"frequency_cm-1": 151, "symmetry": "B3u", "allowed_in": "infrared", "gruneisen_parameter": 1.5, "slope_cm-1_per_GPa": 3.0, "kinetic_energy_and_motion": "Ga 81%, Sr 18%"}, {"frequency_cm-1": 152, "symmetry": "B1u", "allowed_in": "infrared", "gruneisen_parameter": 1.9, "slope_cm-1_per_GPa": 3.9, "kinetic_energy_and_motion": "Ga 50%, Pd 49%"}, {"frequency_cm-1": 168, "symmetry": "B3g", "allowed_in": "Raman", "gruneisen_parameter": 2.1, "slope_cm-1_per_GPa": 4.8, "kinetic_energy_and_motion": "Ga 43%, Sr 38%, Pd 19%"}, {"frequency_cm-1": 171, "symmetry": "B1g", "allowed_in": "Raman", "gruneisen_parameter": 1.92, "slope_cm-1_per_GPa": 4.5, "kinetic_energy_and_motion": "Ga 62%, Sr 21%, Pd 17%"}, {"frequency_cm-1": 173, "symmetry": "B2u", "allowed_in": "infrared", "gruneisen_parameter": 1.53, "slope_cm-1_per_GPa": 3.6, "kinetic_energy_and_motion": "Ga 71%, Pd 18%"}, {"frequency_cm-1": 174, "symmetry": "B3u", "allowed_in": "infrared", "gruneisen_parameter": 2.07, "slope_cm-1_per_GPa": 4.9, "kinetic_energy_and_motion": "Pd 50%, Ga 49%"}, {"frequency_cm-1": 181, "symmetry": "B1u", "allowed_in": "infrared", "gruneisen_parameter": 1.77, "slope_cm-1_per_GPa": 4.4, "kinetic_energy_and_motion": "Ga 84%, Sr 16%"}, {"frequency_cm-1": 186, "symmetry": "Ag", "allowed_in": "Raman", "gruneisen_parameter": 2.25, "slope_cm-1_per_GPa": 5.7, "kinetic_energy_and_motion": "Ga 54%, Pd 41%"}, {"frequency_cm-1": 187, "symmetry": "B1g", "allowed_in": "Raman", "gruneisen_parameter": 1.91, "slope_cm-1_per_GPa": 4.9, "kinetic_energy_and_motion": "Ga 78%, Pd 20%"}, {"frequency_cm-1": 197, "symmetry": "B3g", "allowed_in": "Raman", "gruneisen_parameter": 2.05, "slope_cm-1_per_GPa": 5.5, "kinetic_energy_and_motion": "Ga 88%"}, {"frequency_cm-1": 209, "symmetry": "Ag", "allowed_in": "Raman", "gruneisen_parameter": 2.06, "slope_cm-1_per_GPa": 5.9, "kinetic_energy_and_motion": "Ga 97%"}, {"frequency_cm-1": 212, "symmetry": "B2u", "allowed_in": "infrared", "gruneisen_parameter": 2.19, "slope_cm-1_per_GPa": 6.3, "kinetic_energy_and_motion": "Ga 86%"}], "bulk_modulus_GPa": 73, "percent_change_of_axes_for_1_percent_of_volume": {"a": 0.31, "b": 0.3, "c": 0.39}}, "structure": {"cell": {"a": 6.431, "b": 10.451, "c": 5.991}, "sites": [["Sr", "4c", 0, 0.2351, 0.25], ["Pd", "4c", 0, 0.9011, 0.25], ["Ga", "4c", 0, 0.6599, 0.25], ["Ga", "8e", 0.2804, 0, 0]], "relaxed_in": "r²SCAN", "starting_structure": "a calculated one from the Materials Project"}, "ground_state": {"method": "r²SCAN", "program": "dft", "energy_above_hull_meV_per_atom": 0, "magnetic_order": "none"}, "notes_on_the_results": {"notes": ["If it's really a metal, free electrons largely hide the infrared lines.", "A separate calculation of its harmonic spectrum, by frozen waves, found no imaginary mode at its own wavevectors."]}, "run_times": {"this_property": ["r²SCAN relaxation in a fixed cell, 6 runs (10 atoms, 448 k-points): from 11 s (1 step) to 19 s (3 steps) on 16 vCPUs (AMD EPYC), summing to 91 s.", "r²SCAN DFPT Γ-point phonons with their ground state, 3 runs (10 atoms, 448 k-points): 13 to 15 min each on 16 vCPUs (AMD EPYC), summing to 44 min.", "Together these used 12 vCPU-hours."]}}